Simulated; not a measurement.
{"formula": "MnPd2Cu", "space_group": "P4/mmm", "property": "relaxed structure and formation energy", "method": {"name": "r²SCAN", "program": "dft", "known_error": "On magnetic metals in our tests, it missed measured formation enthalpies by 0.08 eV per atom and volumes by 2% on average. Its competing phases and elements may have used one too. Put on one zero, their energies agreed within 0.13 meV per atom in nine of ten, but about one magnetic run in fifty ended in another state."}, "notes": ["A learned potential took the relaxation's first steps, and DFT finished it. No distortion of lower symmetry was looked for, except any that an order of spins or orbitals brings, so the crystal may be unstable against one.", "The hull is built from a list of measured and predicted phases of these elements, in the same method. Most of those were relaxed by a learned potential and then loosely by DFT, which in a few left the potential's cell as it was.", "In our tests the cohesive energies of 22 transition metals missed by 0.4 eV per atom on average, and a compound carries its elements' errors in proportion.", "The states at the Fermi level are averaged over about 0.1 eV.", "The formation energy is relative to antiferromagnetic δ-Mn (lower in r²SCAN than its usual form), fcc Pd (ferromagnetic in r²SCAN, unlike the real metal; the moments lower that metal by about 10 meV per Pd atom) and fcc Cu.", "r²SCAN can give a metal moments that are too large, or that the real one lacks, and can choose the wrong order."], "structure": {"cell": {"a": 4.002, "c": 3.5}, "sites": [["Mn", "1a", 0, 0, 0], ["Pd", "2e", 0, 0.5, 0.5], ["Cu", "1c", 0.5, 0.5, 0]], "relaxed_in": "r²SCAN", "before_relaxation": {"source": "a calculated one from the Open Quantum Materials Database", "space_group": "P4/mmm", "cell": {"a": 4.002, "c": 3.565}, "sites": [["Mn", "1a", 0, 0, 0], ["Pd", "2e", 0, 0.5, 0.5], ["Cu", "1c", 0.5, 0.5, 0]]}}, "values": {"formation_energy_eV_per_atom": -0.364, "energy_above_hull_meV_per_atom": 0, "cohesive_energy_eV_per_atom": 4.2, "band_gap_eV": 0.0, "states_at_fermi_level_per_eV_per_atom": 0.27, "unenhanced_sommerfeld_coefficient_mJ_per_K2_per_mol_of_atoms": 0.63, "density_g_per_cm3": 9.82, "volume_Å3_per_atom": 14.01, "magnetic_order": "ferromagnetic", "kind_of_order_is_decided_in_this_method": true, "net_moment_μB_per_formula_unit": 4.55, "dimensions_of_bonding": 3, "is_polar": false, "nearest_neighbours_Å": {"Mn–Pd": 2.66, "Pd–Cu": 2.66}, "neighbours": {"Mn": "8 Pd at 2.66 Å and 4 Cu at 2.83 Å [cuboctahedron]", "Pd": "4 Mn at 2.66 Å, 4 Cu at 2.66 Å and 4 Pd at 2.83 Å [cuboctahedron]", "Cu": "8 Pd at 2.66 Å and 4 Mn at 2.83 Å [cuboctahedron]"}, "shortest_distances_of_other_pairs_Å": {"Mn–Mn": 3.5, "Cu–Cu": 3.5}, "lowest_mixture_of_other_formulas": [{"formula": "MnPd3Cu2", "space_group": "P-3m1", "share_of_atoms": 0.545, "formation_energy_eV_per_atom": -0.291, "structure_is_by_analogy": true}, {"formula": "Mn7Pd9", "space_group": "I4/mmm", "share_of_atoms": 0.364, "formation_energy_eV_per_atom": -0.521, "structure_is_from": "the Materials Project"}, {"formula": "PdCu3", "space_group": "P4/mmm", "share_of_atoms": 0.091, "formation_energy_eV_per_atom": -0.102, "structure_is_from": "the Materials Project"}], "energy_above_that_mixture_meV_per_atom": -7}, "notes_on_the_results": {"notes": ["Another structure of this formula, one from the Materials Project in space group Fm-3m, lies 14 meV per atom above the crystal.", "The relaxed crystal is itself among the listed phases, one from OQMD."]}, "run_times": {"relaxation_and_ground_state": ["The learned potential PET-OMat, first guess at the structure, which DFT may not use (4 atoms): 12 s on 4 vCPUs (AMD EPYC).", "r²SCAN single point, 12 runs (spin-polarised): from 8 s (4 atoms, 144 k-points) to 33 s (16 atoms, 196 k-points, light settings) on 4 vCPUs (AMD EPYC), summing to 3.4 min.", "r²SCAN single point, 4 runs (spin-polarised): from 17 s (16 atoms, 256 k-points, light settings) to 49 s (16 atoms, 936 k-points) on 16 vCPUs (AMD EPYC), summing to 1.8 min.", "r²SCAN relaxation (4 atoms, 686 k-points, spin-polarised, 5 steps): 15 s on 4 vCPUs (AMD EPYC).", "r²SCAN relaxation, 3 runs (spin-polarised): from 20 s (4 atoms, 3,744 k-points, 5 steps) to 93 s (16 atoms, 936 k-points, 5 steps) on 16 vCPUs (AMD EPYC), summing to 2.7 min.", "r²SCAN single point (8 atoms, 792 k-points, spin-polarised): 75 s on 16 vCPUs (AMD EPYC).", "r²SCAN relaxation (8 atoms, 792 k-points, spin-polarised, 5 steps): 3.3 min on 16 vCPUs (AMD EPYC).", "r²SCAN single point with band energies (4 atoms, 3,744 k-points, bands at 328 k-points, spin-polarised): 15 s on 16 vCPUs (AMD EPYC).", "Together these used 2.7 vCPU-hours."]}}